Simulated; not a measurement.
{"formula": "Cu3ScO6", "space_group": "Cmmm", "property": "electronic permittivity and Born charges", "method": {"name": "HSE06 perturbation theory, with the ions held, on the structure from r²SCAN, in its magnetic order", "program": "dft", "known_error": "In our tests of HSE06 on 15 magnetic insulators, beside four in which it gave no value or didn't finish, the electronic permittivity was typically 6% from the measured one, and no crystal's mean error was much over 10%, except in two compounds of Eu, whose values were 20 and 51% too high."}, "notes": ["The indices and the reflectance, at normal incidence, hold well below the gap and above the vibrations, and the polarisability is by Clausius and Mossotti's relation. A single permittivity is a mean over directions, and the single index and the reflectance follow from the mean electronic permittivity. The principal indices are listed lowest first, and the birefringence is their spread.", "Tensors have x along a and y in the plane of a and b, and a Born tensor is that of the atom at its site's listed position, with a row for each direction of the field. An element's sites are numbered in the structure's order.", "The structure's stability wasn't tested in HSE06.", "The remaining notes are on the crystal's structure and ground state.", "r²SCAN can choose the wrong magnetic order, or give one to a crystal that really has none."], "caution": "Some of these results are doubtful; see the notes after them.", "values": {"electronic_permittivity": 9.73, "refractive_index": 3.12, "principal_refractive_indices": [3.075, 3.12, 3.163], "birefringence": 0.088, "reflectance_below_the_gap": 0.265, "electronic_polarisability_Å3_per_formula_unit": 18.0, "electronic_permittivity_tensor": [[9.73, 0, 0], [0, 10.0, 0], [0, 0, 9.46]], "born_charges_e": [{"site": "Cu1", "mean": 1.9, "tensor": [[3.72, 0, 0], [0, 2.95, 0], [0, 0, -0.97]]}, {"site": "Cu2", "mean": 2.95, "tensor": [[2.65, -1.01, 0], [-0.48, 2.22, 0], [0, 0, 3.99]]}, {"site": "Sc", "mean": 3.84, "tensor": [[3.21, 0, 0], [0, 4.62, 0], [0, 0, 3.69]]}, {"site": "O1", "mean": -2.25, "tensor": [[-2.77, 0, 0], [0, -2.1, 0], [0, 0, -1.89]]}, {"site": "O2", "mean": -1.78, "tensor": [[-1.67, -0.83, 0], [-1.21, -1.95, 0], [0, 0, -1.73]]}]}, "structure": {"cell": {"a": 6.753, "b": 9.57, "c": 3.137}, "sites": [["Cu", "2a", 0, 0, 0], ["Cu", "4f", 0.25, 0.25, 0.5], ["Sc", "2b", 0.5, 0, 0], ["O", "4j", 0, 0.3525, 0.5], ["O", "8p", 0.1984, 0.1263, 0]], "relaxed_in": "r²SCAN", "starting_structure": "a calculated one from the Alexandria database"}, "ground_state": {"method": "r²SCAN", "program": "dft", "energy_above_hull_meV_per_atom": 51, "magnetic_order": "antiferromagnetic"}, "notes_on_the_results": {"notes": ["Where the gap without exact exchange is narrow or closed, as it is here, HSE06's electronic permittivity can be far off.", "The remaining notes are on the crystal's structure and ground state.", "Without a U, the gap in r²SCAN of a compound with moments on an open d shell can be several times too narrow."]}, "run_times": {"this_property": ["HSE06 single point (20 atoms, 48 k-points, spin-polarised): 38 s on 16 vCPUs (AMD EPYC).", "HSE06 DFPT permittivity and Born charges with their ground state (20 atoms, 48 k-points, 4×4×4 k-mesh for the field's response in a reduced basis, 2×2×2 k-mesh for the exact exchange in that response, spin-polarised): 1.9 h on 32 vCPUs (AMD EPYC).", "Together these used 62 vCPU-hours."]}}